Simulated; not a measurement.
{"formula": "Ca3Mg2Cu2Sb4", "space_group": "P-3m1", "property": "quasiparticle band gap", "method": {"name": "G₀W₀ from r²SCAN with the DFT code's correction for the incomplete basis, without phonons or spin–orbit coupling, but for the values that name the coupling", "program": "The DFT code, with the basis correction from", "known_error": "In our tests on 40 compounds of Cu, G₀W₀ from r²SCAN with the basis correction and the self-energy's diagonal alone missed 26 measured band gaps by 0.3 eV on average (by 14% in the median) and by 0.8 at worst, and was too wide in 6 and too narrow in 20. It lay from 0.19 eV below to 0.78 eV above the 14 measured optical gaps, which excitons can lower, and differed from them by 7% in the median. Spin–orbit coupling was included in those tests."}, "notes": ["For the gap with spin–orbit coupling, each band edge is moved as the coupling moves it in r²SCAN."], "structure": {"cell": {"a": 4.508, "c": 15.697}, "sites": [["Ca", "1a", 0, 0, 0], ["Ca", "2c", 0, 0, 0.2564], ["Mg", "2d", "1/3", "2/3", 0.4381], ["Cu", "2d", "1/3", "2/3", 0.8702], ["Sb", "2d", "1/3", "2/3", 0.1278], ["Sb", "2d", "1/3", "2/3", 0.6244]], "relaxed_in": "r²SCAN+rVV10", "starting_structure": "a calculated one from the Alexandria database"}, "values": {"band_gap_eV": 0.83, "gap_type": "indirect", "valence_top_at": "Γ", "conduction_bottom_at": "M", "least_direct_gap_eV": 1.62, "least_direct_gap_at": "Γ", "numerical_error_eV": 0.26, "quasiparticle_weight_at_valence_top": 0.76, "quasiparticle_weight_at_conduction_bottom": 0.76, "gap_between_the_same_states_in_r²SCAN_eV": 0.33, "gap_between_the_same_states_with_bare_exchange_eV": null, "band_gap_with_spin_orbit_eV": 0.69, "least_direct_gap_with_spin_orbit_eV": 1.48}, "ground_state": {"method": "r²SCAN+rVV10", "program": "dft", "energy_above_hull_meV_per_atom": 13, "band_gap_eV": 0.32, "band_gap_with_spin_orbit_eV": 0.18, "magnetic_order": "none"}, "notes_on_the_results": {"notes": ["G₀W₀ starts from r²SCAN without rVV10, whose gap on this structure is 0.33 eV.", "On 54 k-points, with the screening and the empty bands cut off at 100 eV, G₀W₀'s gap is an unconverged 0.69 eV between the final edge states. Extrapolating the mesh, from 32 and 54 points, changes that by −0.02 eV. The DFT code's own correction for the incomplete basis, taken from two further runs on that finer mesh, one without it and one with it and with the program's own choice of bands and screening cutoff, changes it by +0.15 eV. An edge lies between the mesh's points, where the correction is interpolated. The numerical error is about ±0.26 eV, mostly from the basis. The basis's share of that error isn't measured for this crystal, but is taken as 40% of the correction, and at least 0.25 eV.", "An edge lies at a k-point that only the coarser mesh has, so the gap with bare exchange isn't given.", "The compact d levels of Cu converge very slowly with the basis in GW, so where they form a band edge, the gap rests on the DFT code's correction for that basis, and may be off by a few tenths of an eV.", "As is usual, this G₀W₀ takes only the self-energy's diagonal, and linearises the quasiparticle equation. The weights Z are from the runs without the basis correction.", "The DFT code gives the quasiparticle levels and their correction for the basis, and our own scripts extrapolate them in k-points and interpolate them onto a denser mesh of k-points."]}, "run_times": {"this_property": ["G₀W₀@r²SCAN quasiparticle energies with their ground state, 2 runs (11 atoms, 701 bands, 100 eV screening cutoff): 51 s (32 k-points) and 53 s (54 k-points) on 16 vCPUs (Intel Xeon).", "r²SCAN+rVV10 single point with band energies (11 atoms, 98 k-points, bands at 10 k-points): 15 s on 4 vCPUs (Intel Xeon).", "G₀W₀@r²SCAN quasiparticle energies without the basis correction, with their ground state (11 atoms, 54 k-points, 701 bands, 100 eV screening cutoff): 86 s on 4 vCPUs (Intel Xeon).", "G₀W₀@r²SCAN quasiparticle energies with the basis correction, with their ground state (11 atoms, 54 k-points, 434 bands, 100 eV screening cutoff): 87 s on 4 vCPUs (Intel Xeon).", "r²SCAN single point, 2 runs (11 atoms): 8 s (36 k-points) and 13 s (192 k-points) on 4 vCPUs (AMD EPYC).", "r²SCAN single point with band energies (11 atoms, 98 k-points, bands at 69 k-points): 10 s on 16 vCPUs (AMD EPYC).", "r²SCAN single point with band energies (11 atoms, 98 k-points, bands at 11 k-points): 14 s on 4 vCPUs (AMD EPYC).", "r²SCAN+SOC single point with band energies (11 atoms, 72 k-points, with a search for the band edges over many further k-points): 14 s on 16 vCPUs (Intel Xeon).", "Together these used 49 vCPU-minutes."]}}